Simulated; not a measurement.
{"formula": "Zr9C4O2", "space_group": "P-3c1", "property": "plasma frequency and Fermi velocity", "method": {"name": "r²SCAN", "program": "The DFT code and BoltzTraP2 26.3.1", "known_error": "In our tests on 28 metals, its plasma frequencies missed the measured ones by 13% in the median and were mostly too high, most of all in the magnets Fe and FeSn, at 1.7 and 2.6 times the measured."}, "notes": ["BoltzTraP2 interpolated the bands from 2719 irreducible k-points. The sums over the Fermi surface are at 300 K, without spin–orbit coupling. The plasma frequency is Drude's, unscreened. All electrons are taken to have one mean free path λ, which isn't calculated. Correlations that make electrons heavier are left out.", "These are the figures of the magnetic order that is given, and can change much with that order."], "caution": "The crystal's structure or ground state is in some doubt; see the notes after the results.", "values": {"plasma_frequency_eV": 2.19, "rms_fermi_velocity_1e5_m_per_s": 1.94, "resistivity_times_mean_free_path_1e-16_ohm_m2": 22.5, "lowest_plasma_frequency_eV": 2.17, "highest_plasma_frequency_eV": 2.22, "resistivity_times_mean_free_path_along_best_axis_1e-16_ohm_m2": 21.8, "resistivity_times_mean_free_path_along_worst_axis_1e-16_ohm_m2": 22.9, "spin_polarisation_of_current_percent": -9}, "structure": {"cell": {"a": 5.72, "c": 15.966}, "sites": [["Zr", "6f", 0.3272, 0, 0.25], ["Zr", "12g", 0.0089, 0.3422, 0.5825], ["C", "4d", "1/3", "2/3", 0.1737], ["C", "4d", "1/3", "2/3", 0.4949], ["O", "4c", 0, 0, 0.1646]], "relaxed_in": "r²SCAN", "starting_structure": "a calculated one from the Alexandria database"}, "ground_state": {"method": "r²SCAN", "program": "dft", "energy_above_hull_meV_per_atom": 106, "magnetic_order": "ferromagnetic", "kind_of_order_is_decided_in_this_method": false}, "notes_on_the_results": {"notes": ["The plasma frequency is 2.17 eV in the ab plane and 2.22 along c, with a root mean square of 2.19.", "The resistivity times λ is 22.9 × 10⁻¹⁶ Ω m² in the ab plane and 21.8 along c, with a harmonic mean of 22.5.", "The mean plasma frequency is 1.48 eV for the majority spin and 1.61 eV for the minority spin, which add in squares. In these sums the two spins have 0.26 and 0.48 states per eV and atom, with root-mean-square velocities of 2.22 and 1.77 × 10⁵ m/s. With one relaxation time, the current's spin polarisation is 9%, in favour of the minority spin.", "The remaining notes are on the crystal's structure and ground state.", "The magnetic order is undecided, since the lowest states are too close to rank with confidence. DFT often gives a metal weak moments that the real one lacks, so this one's may not be real."]}, "run_times": {"this_property": ["r²SCAN single point with band energies, 18 runs (30 atoms, 243 k-points, spin-polarised): from 54 s (bands at 25 k-points) to 3.8 min (bands at 320 k-points) on 16 vCPUs (AMD EPYC), summing to 44 min.", "BoltzTraP2, band interpolation and Boltzmann transport, 6 runs (30 atoms, 30 bands): from 4 s (25 irreducible k-points) to 78 s (2,719 irreducible k-points) on 4 vCPUs (AMD EPYC), summing to 1.9 min.", "Together these used 12 vCPU-hours."]}}